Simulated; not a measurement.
{"formula": "SrRh4Ga6", "space_group": "P-6m2", "property": "orbital make-up of the electronic states", "method": {"name": "r²SCAN, with Löwdin's projections of the states", "program": "our DFT code", "known_error": "In our tests on 61 crystals, our DFT code and VASP agreed within 0.05 eV on a centre and 1 point on a share nine times in ten, but another choice of orbitals often changes a share by 10 to 60% of itself, and typically moves a centre by 0.1 eV, or by 0.3 for an early metal's d and 0.7 for a metal's p."}, "notes": ["Our DFT code projects the states on free atoms' orbitals, made orthogonal by Löwdin's method, and our own script averages over energy, so counts and shares are approximate.", "A shell's centre is the mean energy of the middle 80% of its filled states, over all its element's atoms, and its marks are the means around their 10% and 90% points. Its count includes its share of the bonds, so a formally empty shell has one too.", "Energies are from the Fermi level, and states are counted down to −12 eV, or −17 for Ga 4s and Ga 4p. A shell may have gaps between its marks, so its centre is a mean and needn't be a level. Weight in a distant band can pull a mark far out, and the centre too.", "Densities of states are of both spins, and are converged to about 5%, except beside narrow peaks and in dips. Those at the Fermi level are averaged over about 0.1 eV, so beside a steep edge they take in its tail.", "The rest of the states lies in shells that aren't named, such as most elements' outer s, or in no orbital, as between the atoms. Most metals' empty p shells aren't projected on, so their neighbours' counts and shares take in part of that weight.", "The empty d shell of Sr is projected on for the shares, and not for the counts.", "The d shell of Sr is wide enough to take in part of the neighbours' states, so its weight at the Fermi level can be too high."], "structure": {"cell": {"a": 7.358, "c": 3.904}, "sites": [["Sr", "1a", 0, 0, 0], ["Rh", "1c", "1/3", "2/3", 0], ["Rh", "3k", 0.7943, 0.2057, 0.5], ["Ga", "3j", 0.5336, 0.4664, 0], ["Ga", "3k", 0.197, 0.803, 0.5]], "relaxed_in": "r²SCAN", "starting_structure": "a calculated one from the Alexandria database"}, "values": {"filled_shells": {"Rh 4d": {"electrons_per_atom": 8.5, "centre_eV": -2.44, "lower_mark_eV": -4.5, "upper_mark_eV": -1.0}, "Ga 4s": {"electrons_per_atom": 1.1, "centre_eV": -6.51, "lower_mark_eV": -9.2, "upper_mark_eV": -2.2}, "Ga 4p": {"electrons_per_atom": 2.0, "centre_eV": -3.51, "lower_mark_eV": -7.8, "upper_mark_eV": -0.6}}, "states_at_the_fermi_level_per_eV_per_atom": 0.47, "mean_states_per_eV_per_atom_in_ranges_from_the_fermi_level": {"−1.5 to 0 eV": 0.69, "−0.3 to 0 eV": 0.45, "0 to 0.3 eV": 0.38, "0 to 1.5 eV": 0.37}, "shares_at_the_fermi_level_percent": {"Ga 4p": 40, "Rh 4d": 39, "Ga 4s": 8, "Sr 4d": 7, "the rest": 6}, "states_at_the_fermi_level_per_eV_per_atom_of_its_element": {"Sr 4d": 0.38, "Rh 4d": 0.5, "Ga 4s": 0.065, "Ga 4p": 0.34}}, "ground_state": {"method": "r²SCAN", "program": "our DFT code", "energy_above_hull_meV_per_atom": 108, "magnetic_order": "none"}, "notes_on_the_results": {"notes": ["Within 1.5 eV of the Fermi level the density of states, per eV and atom and averaged over about 0.1 eV, is highest (1.60) at the lower end of that range. Within 1.5 eV of the Fermi level it is lowest (0.26) at the upper end of that range."]}, "run_times": {"this_property": ["Our DFT code, r²SCAN single point with density of states, 2 runs (11 atoms, 324 k-points, 2,057-point k-mesh for the density of states): 25 to 44 s each on 16 vCPUs.", "Of these, the runs added for the analysis of the shells (methods run: r²SCAN) used 12 vCPU-minutes.", "Of these, the runs added for the analysis of the Fermi level (methods run: r²SCAN) used 6.7 vCPU-minutes.", "A calculation may also rest on runs that weren't added for it."]}}